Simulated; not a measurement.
{"formula": "MgCdSi2As4", "space_group": "I-4", "property": "point defect", "of": {"defect": "O on As's site"}, "method": {"name": "HSE06 supercell at one k-point, with the atoms held where r²SCAN left them after a search in PBEsol, and corrected for its size", "program": "VASP 6.6.1, with our DFT code for the band gap and the permittivities, and pydefect 0.10.1 for the correction"}, "notes": ["Charges from +1 to −3 were calculated, in a supercell of 48 atoms whose images lie 10.8 Å apart. There, at one mean-value k-point, away from Γ, VASP relaxed 16 defect structures with PBEsol, and then, with r²SCAN, the best at each charge that the defect held. A relaxation stops, often at its first step in the second functional, once it is predicted to gain under 4 meV more in the first or 8 meV in the second, and that gain is counted. One that runs out of steps may have up to 50 meV left. The size correction (after Kumagai and Oba) uses a static permittivity of 12.0 to 12.3 by axis.", "Only the nearest neighbours are listed, so longer bonds may be left out.", "The remaining notes are on the crystal's structure and ground state.", "The gap in r²SCAN is typically 20 to 30% too narrow, by our tests."], "caution": "Some of these results are doubtful; see the notes after them.", "values": {"host_band_gap_eV": 1.88, "stable_charges": [1, 0, -1], "transition_levels": [{"charges": "+1/0", "above_valence_band_eV": 0.79, "below_conduction_band_eV": 1.09}, {"charges": "0/-1", "above_valence_band_eV": 1.02, "below_conduction_band_eV": 0.86}]}, "structure": {"cell": {"a": 5.913, "c": 10.823}, "sites": [["Mg", "2a", 0, 0, 0], ["Cd", "2c", 0, 0.5, 0.25], ["Si", "2b", 0, 0, 0.5], ["Si", "2d", 0, 0.5, 0.75], ["As", "8g", 0.2114, 0.2535, 0.6229]], "relaxed_in": "r²SCAN", "starting_structure": "a calculated one from the Open Quantum Materials Database"}, "ground_state": {"method": "r²SCAN", "program": "our DFT code", "energy_above_hull_meV_per_atom": 0, "magnetic_order": "none"}, "notes_on_the_results": {"notes": ["VASP then ran HSE06 on five of the defect's structures and on the perfect cell, with the atoms held. Those are the states that were stable in r²SCAN or might become so, and the hybrid hasn't tested any other charge. The valence-band top is the perfect cell's highest level, moved by r²SCAN's step from its k-point to the true top, and the gap of 1.9 eV is HSE06's by our DFT code.", "As the Fermi level rises through the gap, the defect's charge goes from +1 to 0, then −1. (+1/0) lies 0.79 eV above the valence-band top and 1.09 eV below the conduction-band bottom. (0/−1) lies 1.02 eV above the valence-band top and 0.86 eV below the conduction-band bottom.", "Counting from the valence-band top, the study from r²SCAN's energies, in the same gap, has (+1/0) at 0.61 eV; (0/−1) at 0.94 eV.", "At a charge of +1, it has 2 Si at 1.80 Å and 1 Mg at 2.35 Å, where As had 2 Si at 2.36 Å, 1 Mg at 2.61 Å and 1 Cd at 2.66 Å (of which 1 Cd is now 3.64 Å away), and lies 0.6 Å off the site. At a charge of 0, with one unpaired electron and 49% of the atoms' spin on one Si, it has 1 Si at 1.65 Å, 1 Mg at 1.98 Å and 1 Cd at 2.58 Å, where As had 2 Si at 2.36 Å, 1 Mg at 2.61 Å and 1 Cd at 2.66 Å (of which 1 Si is now 3.26 Å away), and lies 0.8 Å off the site. At a charge of −1, it has 1 Si at 1.62 Å, 1 Mg at 1.94 Å and 1 Cd at 2.50 Å, where As had 2 Si at 2.36 Å, 1 Mg at 2.61 Å and 1 Cd at 2.66 Å (of which 1 Si is now 3.20 Å away), and lies 1.0 Å off the site, and one Cd atom has moved 0.8 Å towards the defect's site.", "The charge 0 is stable by only 0.11 eV, which is within this method's error, so it may not be stable at all."], "on_the_method": {"known_error": "Twenty donors' levels were 0.13 eV from measured ones on average, but the eight deeper than 0.1 eV were 0.3 off and the worst 1.2."}}, "run_times": {"this_property": ["Our DFT code, r²SCAN single point (8 atoms, 4×4×4 k-mesh): 8 s on 4 vCPUs (Intel Xeon 6975P-C).", "Our DFT code, HSE06 single point with band energies (8 atoms, 4×4×4 k-mesh, bands at 4 k-points): 51 s on 16 vCPUs (Intel Xeon).", "Our DFT code, r²SCAN single point with band energies (8 atoms, 5×5×5 k-mesh, bands at 4 k-points): 10 s on 4 vCPUs (Intel Xeon Platinum 8259CL).", "Our DFT code, r²SCAN DFPT Γ-point phonons, permittivity and Born charges with their ground state (8 atoms, 75 k-points, 7×7×7 k-mesh for the density and further k-points of its own for the field's response): 2.8 min on 4 vCPUs (Intel Xeon 6975P-C).", "pydefect, finite-size charge corrections, 23 runs: 2 to 4 s each on 4 vCPUs, summing to 60 s.", "Its runs, timed or not, include those on the perfect crystal, and the semilocal search for the defect's structures."]}}